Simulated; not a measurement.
{"formula": "K2PdBr2Cl2", "space_group": "Pmm2", "property": "spin–orbit splittings at the band edges", "method": {"name": "r²SCAN with spin–orbit coupling", "program": "dft", "known_error": "In our tests on 11 semiconductors with no atom heavier than tellurium, r²SCAN's split-off energies were typically 5% under the measured ones (in Carrier and Wei, arXiv:cond-mat/0403409), while its gaps are usually too narrow, and its spin splittings have had only one test against measurement (Sakano et al., arXiv:1205.3005)."}, "notes": ["The bands, and so the gap, were made self-consistent with spin–orbit coupling, with no atom moved.", "Coordinates of k are in the reciprocal axes of the conventional cell.", "The remaining notes are on the crystal's structure and ground state.", "In our tests on compounds of Rh, Ir, Pd, Pt or Au with oxygen or a halogen, the gap in r²SCAN+rVV10 was typically 30 to 50% narrower than HSE06's, which may itself be too wide."], "caution": "Some of these results are doubtful; see the notes after them.", "structure": {"cell": {"a": 4.103, "b": 7.192, "c": 7.176}, "sites": [["K", "1a", 0, 0, 0], ["K", "1b", 0, 0.5, 0.4576], ["Pd", "1c", 0.5, 0, 0.4808], ["Br", "2h", 0.5, 0.2397, 0.7205], ["Cl", "2h", 0.5, 0.2297, 0.2505]], "relaxed_in": "r²SCAN+rVV10", "starting_structure": "a calculated one from the Open Quantum Materials Database"}, "values": {"r²SCAN_gap_without_the_coupling_eV": 1.48, "r²SCAN_gap_with_the_coupling_eV": 1.42, "valence_top_at": "near k = (0, 0.33, 0.5)", "conduction_bottom_at": "zone-boundary point k = (0, 0.5, 0.5)", "valence_spin_splitting_meV": 33, "valence_spin_splitting_coefficient_α_eV_Å": 0.13, "conduction_spin_splitting_meV": 0, "conduction_spin_splitting_coefficient_α_eV_Å": "under 0.05"}, "ground_state": {"method": "r²SCAN+rVV10", "program": "dft", "energy_above_hull_meV_per_atom": 1, "magnetic_order": "none"}, "notes_on_the_results": {"notes": ["r²SCAN's gap with the coupling, 1.42 eV, is well under HSE06's with spin–orbit coupling, 2.58, which can make the spin splittings many times too large.", "Without the coupling, neither edge is a threefold level that lies clear of the other bands, so no split-off energy is given.", "Spins at the valence edge: the band's two branches lie 33 meV apart. The edge lies 0.146 Å⁻¹ from the zone-boundary point k = (0, 0.5, 0.5), where time reversal makes them meet, and 8.2 meV higher than the band there. Near that point they part by 2αk, with a linear coefficient α of 0.13 eV Å along [0 1 0] and next to nothing across it. The spins keep mostly to one axis, along [1 0 0]. Their component along it makes up 100% of their squared length, with each direction of k weighted by its splitting squared. Rashba's pattern makes up 50% of the spins' squared length, with the same weights.", "Spins at the conduction edge: the band's two branches lie within 1 meV of each other. Near the zone-boundary point k = (0, 0.5, 0.5) they have no splitting that is linear in k, or one with a coefficient under 0.05 eV Å."]}, "run_times": {"this_property": ["r²SCAN single point, 2 runs (7 atoms): 13 s (54 k-points) and 18 s (180 k-points) on 4 vCPUs (Intel Xeon).", "r²SCAN single point with band energies, 2 runs (7 atoms, 54 k-points): 11 s (bands at 8 k-points) and 30 s (bands at 69 k-points) on 4 vCPUs (Intel Xeon).", "r²SCAN+SOC single point with band energies (7 atoms, 54 k-points, with a search for the band edges over many further k-points): 27 s on 16 vCPUs (Intel Xeon).", "Together these used 12 vCPU-minutes."]}}